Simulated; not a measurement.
{"material": "Y₃Ge₅ on Ga₂AsSb(001)", "family": "semiconductors under one contact", "design": {"semiconductor": "Ga2AsSb", "face": "(001)", "contact": "Y3Ge5"}, "name": "Y₃Ge₅ on Ga₂AsSb(001)", "semiconductor": "Ga2AsSb", "semiconductor_face": "(001)", "contact": "Y3Ge5", "contact_structure": "AlB₂ type with ordered vacancies", "contact_space_group": "P-62m", "spin": "none, so any magnetic order is left out", "terminating_element": null, "segregated_element": null, "method": "Periodic cells of alternating semiconductor and contact, each with two interfaces and its own orientation of the contact, which takes the strain. The learned potential PET-MAD chose each cell's endings and arrangement. Our DFT code then relaxed all but the semiconductor's middle in r²SCAN (PAW, 480 eV). A barrier joins r²SCAN's Fermi level to the bulk's HSE06 band edges through the electrostatic potential in that middle, with spin–orbit coupling in the valence edge. It and the interface energy are means of the cell's two interfaces. The interface energy is against the bulk semiconductor and the strained contact, whose strain energy is the learned potential's, at the chemical potentials given, which are in the middle of any range that is left free, and against the pure element for any added atoms. That with no reservoir has each cell at the potentials that favour it least, of those that the two crystals allow with the difference between the two mixed elements held as given. A relaxation has settled once its forces are under 0.12 eV/Å and the next step promises under 0.03 eV, or once they are under 0.35 eV/Å and two steps have gained under 0.03 eV.", "check_against_measurements": {"summary": "The calculated electron barriers were compared with 84 published values, for cleanly laid metals and a few silicides on 16 semiconductors, and their difference between two semiconductors under one contact was 0.42 eV off (root mean square), or 0.38 eV without two partly finished cases. Diamond, SiC, GaN and ZnO were then set aside, as their barriers had been 0.6 to 1.2 eV off in separate checks of changing the contact, and on the other eleven it was 0.30 eV off, against 0.58 eV for predicting none, with barriers that were 0.16 eV too low on average, and nearly 0.4 eV on ZnS, ZnTe and CdTe. The difference between two contacts on one III–V crystal was worse than predicting none, and so was that between two nitrides or other such compounds on Si or Ge. On Ge, counting a later comparison, six of the seven contacts that were calculated under 0.35 eV measure 0.49 to 0.60. The ordered alloys, InAs, GaSb, AlSb, AlP, BP, BAs, BeTe, CdSe, the polar faces of CdS, compound contacts on any of these but Si and Ge, hole barriers, interface energies and the effect of changing the face are unchecked.", "properties": {"electron barrier": {"bar": "missed, with an error in a change of 0.42 eV, against a bar of 0.40 and 1.50 for predicting no change, once two partly finished cases are counted", "least_change_taken_as_resolved": "0.45 eV"}}, "failed": {"a barrier's change between two contacts on one III–V crystal": "an error in a change of 0.22 eV, against a bar of 0.40 and 0.17 for predicting no change", "a barrier's change between two nitrides or other such compounds on Si or Ge": "an error in a change of 0.36 eV, against a bar of 0.40 and 0.26 for predicting no change"}}, "notes": ["arsenic's chemical potential is against its layers as r²SCAN relaxed them, which lie much further apart than in grey arsenic", "every interface is clean and at 0 K; the search lets the outer 3 to 4 Å of each crystal mix, which for a reactive metal can take up most or all of the contact, as that may be only 11 Å thick", "the search is short and can miss the lowest arrangement, and the barriers have no image lowering or band bending", "the k-mesh is shifted to leave out the zone's centre, so states at a band's very edge aren't sampled; a negative barrier means that the Fermi level lies in the band, and its size is rough", "VASP supplied the band edges' small steps from the k-mesh to the true extrema, and the spin–orbit shift", "the two mixed elements' chemical potentials differ as the energies of formation of GaAs and GaSb do, or as nearly as the contact allows", "Ga₂AsSb is an ordered crystal, which stands for the alloy with equal parts", "a parent compound's calculated gap is 0.2 to 0.4 eV too narrow, so this crystal's is probably narrower than the real alloy's"], "caution": "Some of these results are doubtful; see the notes after them.", "electron_barrier_eV": -0.06, "hole_barrier_eV": 0.47, "hse06_band_gap_eV": 0.41, "interface_energy_J_per_m2": -0.06, "interface_energy_with_no_reservoir_J_per_m2": 0.64, "values_are": "means over the cells", "cells_without_a_result": 0, "barrier_standard_error_eV": 0.18, "barrier_standard_error_is": "from these cells' scatter", "chemical_potentials_against_the_elements_eV": {"Ga": -0.2, "As": -0.63, "Sb": -0.2, "Y": -1.02, "Ge": -0.61}, "cells": [{"contact_face": "(11-20)", "contact_strains_percent": [4.9, 0.1], "area_angstrom2": 104.6, "formula": "As24Ga42Ge39Sb24Y30", "electron_barrier_eV": -0.24, "hole_barrier_eV": 0.65, "interface_energy_J_per_m2": -0.06, "rough_electron_barriers_at_the_semiconductors_upper_and_lower_faces_from_the_field_in_its_middle_eV": [-0.42, -0.05], "k_mesh": [4, 2, 1], "largest_force_eV_per_angstrom": 0.06, "relaxation_settled": true, "thickest_mixed_layer_angstrom": 0.0, "contact_atoms": 69, "contact_atoms_over_3.6_angstrom_from_the_semiconductors": 47, "structure_from_the_learned_potential": {"lattice_angstrom": [[8.351, 0.0, 0.0], [0.0, 12.527, 0.0], [-2.066, -1.989, 37.172]], "species": ["Ge", "Ge", "Ge", "Ge", "Ge", "Ge", "Ge", "Ge", "Ge", "Ge", "Y", "Y", "Y", "Y", "Y", "Y", "Sb", "Sb", "Sb", "Sb", "Sb", "Sb", "Ga", "Ga", "Ga", "Ga", "Ga", "Ga", "As", "As", "As", "As", "As", "As", "Ga", "Ga", "Ga", "Ga", "Ga", "Ga", "Sb", "Sb", "Sb", "Sb", "Sb", "Sb", "Ga", "Ga", "Ga", "Ga", "Ga", "Ga", "As", "As", "As", "As", "As", "As", "Ga", "Ga", "Ga", "Ga", "Ga", "Ga", "Sb", "Sb", "Sb", "Sb", "Sb", "Sb", "Ga", "Ga", "Ga", "Ga", "Ga", "Ga", "As", "As", "As", "As", "As", "As", "Ga", "Ga", "Ga", "Ga", "Ga", "Ga", "Sb", "Sb", "Sb", "Sb", "Sb", "Sb", "Ga", "Ga", "Ga", "Ga", "Ga", "Ga", "As", "As", "As", "As", "As", "As", "Y", "Y", "Y", "Y", "Y", "Y", "Ge", "Ge", "Ge", "Ge", "Ge", "Ge", "Ge", "Ge", "Ge", "Y", "Y", "Y", "Y", "Y", "Y", "Ge", "Ge", "Ge", "Ge", "Ge", "Ge", "Ge", "Ge", "Ge", "Ge", "Y", "Y", "Y", "Y", "Y", "Y", "Ge", "Ge", "Ge", "Ge", "Ge", "Ge", "Ge", "Ge", "Ge", "Ge", "Y", "Y", "Y", "Y", "Y", "Y"], "cartesian_positions_angstrom": [[-0.02, 12.453, -14.879], [4.154, 12.469, -15.005], [4.159, 4.452, -13.859], [-0.017, 4.451, -13.868], [-0.016, 7.943, -13.882], [4.16, 8.002, -13.88], [-0.022, 10.502, -13.138], [4.153, 10.568, -13.16], [4.152, 1.855, -13.152], [-0.023, 1.885, -13.121], [6.246, 12.481, -12.058], [2.061, 12.481, -12.057], [6.248, 8.5, -11.802], [2.068, 3.973, -11.79], [2.071, 8.501, -11.802], [6.248, 3.972, -11.79], [4.163, 6.256, -10.632], [8.339, 6.258, -10.629], [8.344, 2.082, -10.243], [4.167, 10.449, -10.272], [8.343, 10.464, -10.262], [4.168, 2.075, -10.267], [4.181, 8.219, -8.708], [0.005, 8.219, -8.708], [8.356, 4.315, -8.694], [4.18, 4.305, -8.703], [4.176, 12.524, -8.577], [0.0, 0.002, -8.56], [6.261, 0.005, -7.234], [6.266, 4.22, -7.318], [6.268, 8.319, -7.324], [2.092, 12.532, -7.233], [2.093, 4.22, -7.318], [2.092, 8.319, -7.324], [6.263, 10.411, -5.905], [6.263, 2.129, -5.904], [6.263, 6.271, -5.897], [2.088, 10.411, -5.905], [2.088, 2.129, -5.904], [2.088, 6.271, -5.897], [0.0, 10.439, -4.326], [8.351, 2.088, -4.326], [0.0, 6.264, -4.326], [4.176, 10.439, -4.326], [4.176, 2.088, -4.326], [4.176, 6.264, -4.326], [0.0, 0.0, -2.748], [8.351, 4.176, -2.748], [8.351, 8.351, -2.748], [4.176, 12.527, -2.748], [4.176, 4.176, -2.748], [4.176, 8.351, -2.748], [6.264, 0.0, -1.374], [6.264, 4.176, -1.374], [6.264, 8.351, -1.374], [2.088, 12.527, -1.374], [2.088, 4.176, -1.374], [2.088, 8.351, -1.374], [6.264, 10.439, 0.0], [6.264, 2.088, 0.0], [6.264, 6.264, 0.0], [2.088, 10.439, 0.0], [2.088, 2.088, 0.0], [2.088, 6.264, 0.0], [0.0, 10.439, 1.579], [8.351, 2.088, 1.579], [0.0, 6.264, 1.579], [4.176, 10.439, 1.579], [4.176, 2.088, 1.579], [4.176, 6.264, 1.579], [0.0, 0.0, 3.158], [8.351, 4.176, 3.158], [8.351, 8.351, 3.158], [4.176, 12.527, 3.158], [4.176, 4.176, 3.158], [4.176, 8.351, 3.158], [6.264, 0.0, 4.531], [6.264, 4.176, 4.531], [6.264, 8.351, 4.531], [2.088, 12.527, 4.531], [2.088, 4.176, 4.531], [2.088, 8.351, 4.531], [6.259, 10.431, 5.89], [6.261, 2.088, 5.874], [6.26, 6.274, 5.882], [2.085, 10.451, 5.895], [2.084, 2.092, 5.898], [2.085, 6.251, 5.892], [4.178, 6.234, 7.501], [8.341, 6.23, 7.501], [4.19, 2.096, 7.497], [8.329, 2.095, 7.502], [8.344, 10.438, 7.512], [4.173, 10.437, 7.516], [4.014, 8.326, 9.06], [0.163, 8.327, 9.052], [4.354, 0.017, 9.074], [8.17, 0.013, 9.077], [8.117, 4.16, 9.111], [4.419, 4.162, 9.103], [2.091, 4.137, 10.409], [6.265, 8.318, 10.457], [2.087, 0.031, 10.45], [2.082, 8.316, 10.719], [6.259, 0.023, 10.756], [6.26, 4.152, 10.845], [-0.005, 10.416, 11.644], [4.177, 10.416, 11.646], [8.323, 6.274, 11.722], [4.198, 6.275, 11.723], [0.053, 2.056, 11.762], [4.117, 2.057, 11.765], [2.088, 4.28, 12.855], [2.09, 12.292, 12.95], [6.267, 8.498, 12.963], [6.26, 11.231, 13.556], [2.086, 9.66, 13.611], [6.263, 6.027, 13.86], [6.265, 2.014, 13.832], [2.087, 6.75, 13.797], [2.09, 2.052, 14.105], [-0.033, 4.162, 14.999], [4.21, 4.163, 14.998], [-0.051, 8.254, 15.139], [4.225, 8.26, 15.137], [-0.03, 0.112, 15.119], [4.205, 0.117, 15.124], [2.092, 10.491, 16.056], [6.268, 10.429, 16.026], [2.09, 2.959, 16.66], [6.267, 2.423, 16.335], [2.088, 5.897, 16.271], [6.264, 5.837, 16.42], [2.089, 8.274, 17.314], [6.263, 8.258, 17.369], [2.087, 0.265, 17.262], [6.265, 0.069, 17.375], [0.015, 10.467, 18.371], [4.161, 10.468, 18.372], [-0.017, 2.014, 18.551], [4.192, 2.014, 18.551], [0.022, 6.377, 18.523], [4.152, 6.376, 18.522], [2.091, 4.188, 19.237], [6.266, 4.216, 19.154], [2.091, 8.797, 19.81], [6.267, 8.807, 19.837], [2.09, 12.222, 19.755], [6.266, 12.097, 19.851], [2.088, 2.146, 20.779], [6.263, 2.167, 20.767], [2.088, 6.284, 20.754], [6.263, 6.256, 20.746], [0.004, 4.218, 21.796], [4.175, 4.219, 21.797], [-0.002, 8.241, 21.898], [4.177, 8.241, 21.897], [-0.002, 0.184, 21.907], [4.175, 0.183, 21.907]]}, "structure_relaxed_in_r2scan": {"lattice_angstrom": [[8.351, 0.0, 0.0], [0.0, 12.527, 0.0], [-2.069, -1.927, 37.169]], "species": ["Ge", "Ge", "Ge", "Ge", "Ge", "Ge", "Ge", "Ge", "Ge", "Ge", "Y", "Y", "Y", "Y", "Y", "Y", "Sb", "Sb", "Sb", "Sb", "Sb", "Sb", "Ga", "Ga", "Ga", "Ga", "Ga", "Ga", "As", "As", "As", "As", "As", "As", "Ga", "Ga", "Ga", "Ga", "Ga", "Ga", "Sb", "Sb", "Sb", "Sb", "Sb", "Sb", "Ga", "Ga", "Ga", "Ga", "Ga", "Ga", "As", "As", "As", "As", "As", "As", "Ga", "Ga", "Ga", "Ga", "Ga", "Ga", "Sb", "Sb", "Sb", "Sb", "Sb", "Sb", "Ga", "Ga", "Ga", "Ga", "Ga", "Ga", "As", "As", "As", "As", "As", "As", "Ga", "Ga", "Ga", "Ga", "Ga", "Ga", "Sb", "Sb", "Sb", "Sb", "Sb", "Sb", "Ga", "Ga", "Ga", "Ga", "Ga", "Ga", "As", "As", "As", "As", "As", "As", "Y", "Y", "Y", "Y", "Y", "Y", "Ge", "Ge", "Ge", "Ge", "Ge", "Ge", "Ge", "Ge", "Ge", "Y", "Y", "Y", "Y", "Y", "Y", "Ge", "Ge", "Ge", "Ge", "Ge", "Ge", "Ge", "Ge", "Ge", "Ge", "Y", "Y", "Y", "Y", "Y", "Y", "Ge", "Ge", "Ge", "Ge", "Ge", "Ge", "Ge", "Ge", "Ge", "Ge", "Y", "Y", "Y", "Y", "Y", "Y"], "cartesian_positions_angstrom": [[-0.018, 12.406, -14.975], [4.157, 12.433, -15.121], [4.162, 4.342, -13.915], [-0.013, 4.352, -13.898], [-0.014, 7.929, -13.916], [4.162, 7.983, -13.927], [-0.017, 10.487, -13.242], [4.159, 10.55, -13.279], [4.158, 1.734, -13.22], [-0.018, 1.78, -13.183], [6.254, 12.4, -12.193], [2.062, 12.4, -12.193], [6.246, 8.479, -11.797], [2.073, 3.97, -11.784], [2.08, 8.478, -11.796], [6.255, 3.97, -11.784], [4.167, 6.244, -10.604], [8.342, 6.253, -10.595], [8.345, 2.155, -10.242], [4.167, 10.41, -10.284], [8.343, 10.424, -10.27], [4.169, 2.15, -10.261], [4.175, 8.222, -8.709], [-0.0, 8.229, -8.705], [8.352, 4.311, -8.664], [4.176, 4.299, -8.673], [4.171, 12.541, -8.665], [-0.004, 0.023, -8.643], [6.254, 0.016, -7.278], [6.262, 4.249, -7.277], [6.262, 8.306, -7.305], [2.089, 12.543, -7.277], [2.09, 4.25, -7.277], [2.089, 8.306, -7.305], [6.262, 10.419, -5.93], [6.262, 2.134, -5.923], [6.263, 6.279, -5.882], [2.089, 10.418, -5.93], [2.089, 2.134, -5.923], [2.088, 6.279, -5.882], [0.0, 10.439, -4.326], [8.351, 2.088, -4.326], [0.0, 6.264, -4.326], [4.176, 10.439, -4.326], [4.176, 2.088, -4.326], [4.176, 6.264, -4.326], [0.0, 0.0, -2.748], [8.351, 4.176, -2.748], [8.351, 8.351, -2.748], [4.176, 12.527, -2.748], [4.176, 4.176, -2.748], [4.176, 8.351, -2.748], [6.264, 0.0, -1.374], [6.264, 4.176, -1.374], [6.264, 8.351, -1.374], [2.088, 12.527, -1.374], [2.088, 4.176, -1.374], [2.088, 8.351, -1.374], [6.264, 10.439, 0.0], [6.264, 2.088, 0.0], [6.264, 6.264, 0.0], [2.088, 10.439, 0.0], [2.088, 2.088, 0.0], [2.088, 6.264, 0.0], [0.0, 10.439, 1.579], [8.351, 2.088, 1.579], [0.0, 6.264, 1.579], [4.176, 10.439, 1.579], [4.176, 2.088, 1.579], [4.176, 6.264, 1.579], [0.0, 0.0, 3.158], [8.351, 4.176, 3.158], [8.351, 8.351, 3.158], [4.176, 12.527, 3.158], [4.176, 4.176, 3.158], [4.176, 8.351, 3.158], [6.264, 0.0, 4.531], [6.264, 4.176, 4.531], [6.264, 8.351, 4.531], [2.088, 12.527, 4.531], [2.088, 4.176, 4.531], [2.088, 8.351, 4.531], [6.264, 10.42, 5.913], [6.264, 2.086, 5.889], [6.264, 6.281, 5.906], [2.088, 10.453, 5.915], [2.088, 2.087, 5.92], [2.089, 6.249, 5.908], [4.178, 6.253, 7.501], [8.35, 6.252, 7.5], [4.197, 2.077, 7.495], [8.331, 2.077, 7.496], [8.351, 10.429, 7.511], [4.177, 10.429, 7.512], [4.013, 8.33, 9.094], [0.168, 8.33, 9.091], [4.343, -0.002, 9.091], [8.189, -0.002, 9.093], [8.174, 4.157, 9.082], [4.356, 4.157, 9.082], [2.09, 4.13, 10.407], [6.267, 8.311, 10.486], [2.091, -0.003, 10.457], [2.088, 8.301, 10.728], [6.264, -0.002, 10.725], [6.265, 4.124, 10.731], [0.02, 10.4, 11.68], [4.164, 10.401, 11.679], [8.3, 6.241, 11.731], [4.236, 6.241, 11.731], [0.036, 2.037, 11.823], [4.146, 2.037, 11.823], [2.092, 4.187, 12.858], [2.093, 12.426, 12.924], [6.27, 8.45, 12.954], [6.267, 11.088, 13.62], [2.092, 9.882, 13.734], [6.266, 6.027, 13.902], [6.266, 2.002, 13.888], [2.091, 6.688, 13.766], [2.091, 2.055, 14.321], [-0.003, 4.146, 14.981], [4.184, 4.147, 14.982], [-0.038, 8.272, 15.102], [4.221, 8.27, 15.101], [-0.048, 0.067, 15.098], [4.229, 0.066, 15.097], [2.091, 10.558, 16.161], [6.267, 10.424, 16.109], [2.09, 3.381, 16.934], [6.266, 2.556, 16.359], [2.09, 5.976, 16.227], [6.266, 5.569, 16.491], [2.091, 8.29, 17.294], [6.267, 8.117, 17.267], [2.091, 0.489, 17.138], [6.266, 0.144, 17.334], [-0.002, 10.482, 18.332], [4.184, 10.482, 18.332], [-0.027, 2.022, 18.52], [4.208, 2.022, 18.521], [0.04, 6.339, 18.471], [4.141, 6.339, 18.47], [2.092, 4.214, 19.442], [6.267, 4.22, 19.274], [2.09, 8.913, 19.76], [6.266, 8.846, 19.716], [2.091, 12.184, 19.652], [6.266, 12.004, 19.808], [2.089, 2.068, 20.74], [6.265, 2.1, 20.734], [2.09, 6.41, 20.712], [6.266, 6.3, 20.718], [-0.003, 4.225, 21.798], [4.185, 4.225, 21.798], [-0.017, 8.261, 21.817], [4.196, 8.261, 21.816], [-0.002, 0.182, 21.845], [4.18, 0.181, 21.845]]}}, {"contact_face": "(11-20)", "contact_strains_percent": [4.9, 0.1], "area_angstrom2": 104.6, "formula": "As24Ga42Ge40Sb23Y33", "electron_barrier_eV": 0.12, "hole_barrier_eV": 0.29, "interface_energy_J_per_m2": -0.06, "rough_electron_barriers_at_the_semiconductors_upper_and_lower_faces_from_the_field_in_its_middle_eV": [0.29, -0.04], "depth_of_the_deepest_atom_whose_bonding_differs_from_the_bulks_angstrom": 3.4, "k_mesh": [4, 2, 1], "largest_force_eV_per_angstrom": 0.074, "relaxation_settled": true, "thickest_mixed_layer_angstrom": 2.4, "contact_atoms": 73, "contact_atoms_over_3.6_angstrom_from_the_semiconductors": 49, "structure_from_the_learned_potential": {"lattice_angstrom": [[0.0, 8.351, 0.0], [-12.527, 0.0, 0.0], [0.396, -3.402, 38.019]], "species": ["Ge", "Ge", "Ge", "Ge", "Ge", "Ge", "Ge", "Ge", "Ge", "Ge", "Y", "Y", "Y", "Y", "Y", "Y", "Sb", "Sb", "Sb", "Sb", "Sb", "Ga", "Ga", "Ga", "Ga", "Ga", "Ga", "Y", "As", "As", "As", "As", "As", "As", "Ga", "Ga", "Ga", "Ga", "Ga", "Ga", "Sb", "Sb", "Sb", "Sb", "Sb", "Sb", "Ga", "Ga", "Ga", "Ga", "Ga", "Ga", "As", "As", "As", "As", "As", "As", "Ga", "Ga", "Ga", "Ga", "Ga", "Ga", "Sb", "Sb", "Sb", "Sb", "Sb", "Sb", "Ga", "Ga", "Ga", "Ga", "Ga", "Ga", "As", "As", "As", "As", "As", "As", "Ga", "Ga", "Ga", "Ga", "Ga", "Ga", "Sb", "Sb", "Sb", "Sb", "Sb", "Sb", "Ga", "Y", "Ga", "Ga", "Ga", "Ga", "Y", "Ga", "As", "As", "As", "As", "As", "As", "Y", "Y", "Y", "Y", "Y", "Y", "Ge", "Ge", "Ge", "Ge", "Ge", "Ge", "Ge", "Ge", "Ge", "Ge", "Y", "Y", "Y", "Y", "Y", "Y", "Ge", "Ge", "Ge", "Ge", "Ge", "Ge", "Ge", "Ge", "Ge", "Ge", "Y", "Y", "Y", "Y", "Y", "Y", "Ge", "Ge", "Ge", "Ge", "Ge", "Ge", "Ge", "Ge", "Ge", "Ge", "Y", "Y", "Y", "Y", "Y", "Y"], "cartesian_positions_angstrom": [[-9.953, 2.486, -14.748], [-10.013, 6.679, -14.628], [-1.845, 6.696, -13.944], [-5.474, 6.621, -13.97], [-5.346, 2.44, -13.894], [-2.444, 2.534, -13.783], [-12.217, 2.501, -13.319], [-7.92, 2.48, -13.175], [-7.928, 6.688, -13.125], [-12.019, 6.681, -12.678], [-9.946, 4.542, -12.289], [-9.985, 0.46, -12.186], [-1.541, 4.619, -11.866], [-6.002, 4.486, -11.832], [-5.978, 0.307, -11.829], [-1.466, 0.499, -11.893], [-11.851, 2.744, -10.666], [-3.807, 2.212, -10.482], [-3.838, 6.427, -10.495], [-8.029, 2.207, -10.313], [-8.258, 6.388, -10.286], [-0.386, 7.061, -9.843], [-4.097, 4.289, -8.772], [-4.171, 0.117, -8.731], [-8.304, 4.278, -8.618], [-12.486, 4.773, -8.791], [-8.306, 0.13, -8.588], [-0.202, 1.441, -8.217], [-10.445, 0.013, -7.375], [-10.46, 4.223, -7.338], [-6.216, 0.044, -7.303], [-6.18, 4.225, -7.317], [-2.211, 8.194, -7.262], [-2.02, 4.074, -7.367], [-10.439, 6.315, -5.91], [-10.406, 2.073, -5.919], [-6.248, 6.296, -5.911], [-6.248, 2.125, -5.926], [-2.092, 6.136, -5.876], [-2.148, 1.972, -5.866], [-8.351, 6.264, -4.326], [-8.351, 2.088, -4.326], [-4.176, 6.264, -4.326], [-4.176, 2.088, -4.326], [-12.527, 6.264, -4.326], [0.0, 2.088, -4.326], [-8.351, 8.351, -2.748], [-8.351, 4.176, -2.748], [-4.176, 8.351, -2.748], [-4.176, 4.176, -2.748], [0.0, 0.0, -2.748], [0.0, 4.176, -2.748], [-10.439, 0.0, -1.374], [-10.439, 4.176, -1.374], [-6.264, 0.0, -1.374], [-6.264, 4.176, -1.374], [-2.088, 8.351, -1.374], [-2.088, 4.176, -1.374], [-10.439, 6.264, 0.0], [-10.439, 2.088, 0.0], [-6.264, 6.264, 0.0], [-6.264, 2.088, 0.0], [-2.088, 6.264, 0.0], [-2.088, 2.088, 0.0], [-8.351, 6.264, 1.579], [-8.351, 2.088, 1.579], [-4.176, 6.264, 1.579], [-4.176, 2.088, 1.579], [-12.527, 6.264, 1.579], [0.0, 2.088, 1.579], [-8.351, 8.351, 3.158], [-8.351, 4.176, 3.158], [-4.176, 8.351, 3.158], [-4.176, 4.176, 3.158], [0.0, 0.0, 3.158], [0.0, 4.176, 3.158], [-10.439, 0.0, 4.531], [-10.439, 4.176, 4.531], [-6.264, 0.0, 4.531], [-6.264, 4.176, 4.531], [-2.088, 8.351, 4.531], [-2.088, 4.176, 4.531], [-10.207, 6.242, 5.91], [-10.367, 2.073, 5.908], [-6.272, 6.256, 5.993], [-6.294, 2.087, 5.867], [-1.991, 6.282, 5.905], [-2.339, 2.088, 5.875], [-12.689, 2.343, 7.235], [-12.301, 6.653, 7.411], [-4.061, 6.122, 7.538], [-8.296, 1.79, 7.576], [-8.292, 6.124, 7.764], [-4.359, 2.251, 7.615], [-12.293, 4.403, 8.862], [-10.987, 0.716, 9.177], [-1.06, 1.947, 9.844], [-4.636, -0.032, 8.888], [-8.348, 3.815, 9.257], [-8.335, 8.119, 9.665], [-1.688, 6.967, 9.681], [-4.307, 4.255, 9.632], [-1.797, 4.256, 10.354], [-10.535, 3.456, 10.34], [-3.107, 0.796, 10.667], [-11.823, 7.402, 11.415], [-6.196, 7.634, 10.642], [-7.377, 3.378, 11.552], [-9.558, 5.316, 12.377], [-9.486, 1.228, 12.382], [-1.035, 1.132, 12.7], [-5.401, 5.362, 12.367], [-5.326, 1.341, 12.467], [-0.964, 5.375, 12.84], [-3.182, 7.414, 13.202], [-3.251, 3.334, 13.448], [-11.041, 7.457, 13.914], [-9.214, 3.278, 14.534], [-11.589, 3.242, 13.512], [-7.84, 7.444, 13.747], [-5.371, 7.462, 14.636], [-1.137, 7.454, 14.887], [-1.204, 3.27, 15.039], [-5.45, 3.325, 14.776], [-3.3, 1.158, 15.79], [-3.302, 5.378, 15.855], [-11.652, 1.221, 15.951], [-11.624, 5.314, 15.964], [-7.336, 1.211, 15.898], [-7.352, 5.356, 15.921], [-9.582, 3.269, 17.018], [-9.473, 7.458, 16.288], [-4.87, 3.263, 17.294], [-5.065, 7.449, 17.184], [-2.032, 3.256, 17.537], [-1.644, 7.452, 17.354], [-11.887, 3.267, 18.162], [-11.64, 7.445, 18.125], [-7.354, 3.274, 18.193], [-7.494, 7.454, 18.104], [-9.58, 1.143, 19.173], [-9.58, 5.402, 19.176], [-5.51, 1.162, 19.353], [-5.506, 5.386, 19.354], [-1.088, 1.15, 19.425], [-1.095, 5.386, 19.423], [-3.315, 3.271, 20.112], [-3.302, 7.448, 20.013], [-11.107, 3.27, 20.643], [-11.356, 7.447, 20.664], [-8.103, 3.269, 20.696], [-7.897, 7.449, 20.64], [-5.465, 3.275, 21.527], [-5.361, 7.444, 21.596], [-1.186, 3.265, 21.566], [-1.304, 7.44, 21.718], [-3.343, 1.217, 22.576], [-3.329, 5.314, 22.593], [-11.791, 1.249, 22.736], [-11.772, 5.29, 22.736], [-7.353, 1.195, 22.707], [-7.365, 5.352, 22.703]]}, "structure_relaxed_in_r2scan": {"lattice_angstrom": [[0.0, 8.351, 0.0], [-12.527, 0.0, 0.0], [0.186, -3.939, 38.19]], "species": ["Ge", "Ge", "Ge", "Ge", "Ge", "Ge", "Ge", "Ge", "Ge", "Ge", "Y", "Y", "Y", "Y", "Y", "Y", "Sb", "Sb", "Sb", "Sb", "Sb", "Ga", "Ga", "Ga", "Ga", "Ga", "Ga", "Y", "As", "As", "As", "As", "As", "As", "Ga", "Ga", "Ga", "Ga", "Ga", "Ga", "Sb", "Sb", "Sb", "Sb", "Sb", "Sb", "Ga", "Ga", "Ga", "Ga", "Ga", "Ga", "As", "As", "As", "As", "As", "As", "Ga", "Ga", "Ga", "Ga", "Ga", "Ga", "Sb", "Sb", "Sb", "Sb", "Sb", "Sb", "Ga", "Ga", "Ga", "Ga", "Ga", "Ga", "As", "As", "As", "As", "As", "As", "Ga", "Ga", "Ga", "Ga", "Ga", "Ga", "Sb", "Sb", "Sb", "Sb", "Sb", "Sb", "Ga", "Y", "Ga", "Ga", "Ga", "Ga", "Y", "Ga", "As", "As", "As", "As", "As", "As", "Y", "Y", "Y", "Y", "Y", "Y", "Ge", "Ge", "Ge", "Ge", "Ge", "Ge", "Ge", "Ge", "Ge", "Ge", "Y", "Y", "Y", "Y", "Y", "Y", "Ge", "Ge", "Ge", "Ge", "Ge", "Ge", "Ge", "Ge", "Ge", "Ge", "Y", "Y", "Y", "Y", "Y", "Y", "Ge", "Ge", "Ge", "Ge", "Ge", "Ge", "Ge", "Ge", "Ge", "Ge", "Y", "Y", "Y", "Y", "Y", "Y"], "cartesian_positions_angstrom": [[-10.043, 2.979, -14.81], [-9.91, 7.16, -14.81], [-1.799, 7.145, -14.079], [-5.582, 7.086, -14.152], [-5.618, 2.907, -14.14], [-3.03, 2.993, -13.601], [-12.454, 2.981, -13.616], [-8.06, 3.029, -13.222], [-7.979, 7.223, -13.168], [-12.09, 7.136, -12.739], [-10.037, 5.031, -12.428], [-10.003, 0.93, -12.368], [-1.529, 4.974, -12.046], [-5.996, 4.922, -12.02], [-5.958, 0.802, -12.031], [-1.467, 0.974, -12.07], [-11.864, 3.038, -10.837], [-3.794, 2.204, -10.308], [-3.845, 6.509, -10.389], [-8.061, 2.048, -10.2], [-8.261, 6.264, -10.232], [-0.693, 7.245, -10.027], [-4.146, 4.339, -8.744], [-4.232, 0.152, -8.619], [-8.344, 4.181, -8.647], [-12.54, 4.95, -8.873], [-8.312, 0.015, -8.591], [-0.213, 1.484, -8.398], [-10.484, 0.004, -7.391], [-10.518, 4.232, -7.361], [-6.266, -0.03, -7.231], [-6.222, 4.182, -7.305], [-2.202, 8.299, -7.234], [-2.033, 4.179, -7.378], [-10.446, 6.315, -5.93], [-10.433, 2.072, -5.938], [-6.25, 6.232, -5.898], [-6.249, 2.089, -5.926], [-2.084, 6.22, -5.884], [-2.123, 2.081, -5.877], [-8.351, 6.264, -4.326], [-8.351, 2.088, -4.326], [-4.176, 6.264, -4.326], [-4.176, 2.088, -4.326], [-12.527, 6.264, -4.326], [0.0, 2.088, -4.326], [-8.351, 8.351, -2.748], [-8.351, 4.176, -2.748], [-4.176, 8.351, -2.748], [-4.176, 4.176, -2.748], [0.0, 0.0, -2.748], [0.0, 4.176, -2.748], [-10.439, 0.0, -1.374], [-10.439, 4.176, -1.374], [-6.264, 0.0, -1.374], [-6.264, 4.176, -1.374], [-2.088, 8.351, -1.374], [-2.088, 4.176, -1.374], [-10.439, 6.264, 0.0], [-10.439, 2.088, 0.0], [-6.264, 6.264, 0.0], [-6.264, 2.088, 0.0], [-2.088, 6.264, 0.0], [-2.088, 2.088, 0.0], [-8.351, 6.264, 1.579], [-8.351, 2.088, 1.579], [-4.176, 6.264, 1.579], [-4.176, 2.088, 1.579], [-12.527, 6.264, 1.579], [0.0, 2.088, 1.579], [-8.351, 8.351, 3.158], [-8.351, 4.176, 3.158], [-4.176, 8.351, 3.158], [-4.176, 4.176, 3.158], [0.0, 0.0, 3.158], [0.0, 4.176, 3.158], [-10.439, 0.0, 4.531], [-10.439, 4.176, 4.531], [-6.264, 0.0, 4.531], [-6.264, 4.176, 4.531], [-2.088, 8.351, 4.531], [-2.088, 4.176, 4.531], [-10.188, 6.248, 5.902], [-10.356, 2.077, 5.931], [-6.279, 6.261, 6.006], [-6.337, 2.086, 5.883], [-2.012, 6.27, 5.904], [-2.295, 2.092, 5.885], [-12.654, 2.23, 7.28], [-12.318, 6.603, 7.391], [-4.066, 6.12, 7.521], [-8.324, 1.747, 7.608], [-8.302, 6.123, 7.785], [-4.353, 2.315, 7.546], [-12.322, 4.36, 8.84], [-11.063, 0.54, 9.315], [-1.026, 1.964, 9.94], [-4.573, 0.033, 8.81], [-8.392, 3.789, 9.279], [-8.319, 8.102, 9.756], [-1.696, 6.988, 9.651], [-4.406, 4.241, 9.587], [-1.882, 4.281, 10.297], [-10.593, 3.403, 10.342], [-3.136, 0.784, 10.678], [-11.92, 7.34, 11.56], [-6.108, 7.536, 10.504], [-7.46, 3.319, 11.606], [-9.672, 5.282, 12.419], [-9.588, 1.251, 12.433], [-1.233, 1.056, 12.734], [-5.522, 5.333, 12.329], [-5.418, 1.267, 12.425], [-1.164, 5.303, 12.842], [-3.405, 7.306, 13.486], [-3.385, 3.254, 13.52], [-9.87, 7.412, 14.588], [-9.391, 3.246, 14.607], [-11.737, 3.213, 13.522], [-7.597, 7.455, 13.304], [-5.526, 7.411, 14.99], [-1.254, 7.382, 14.934], [-1.348, 3.21, 15.159], [-5.63, 3.272, 14.777], [-3.456, 1.134, 15.877], [-3.445, 5.302, 15.92], [-11.731, 1.124, 15.924], [-11.709, 5.309, 15.939], [-7.557, 1.146, 15.868], [-7.585, 5.332, 15.886], [-9.738, 3.225, 17.065], [-9.57, 7.415, 17.067], [-5.132, 3.222, 17.262], [-4.45, 7.414, 17.754], [-2.428, 3.215, 17.79], [-1.818, 7.407, 17.364], [-12.19, 3.218, 18.048], [-11.889, 7.404, 18.124], [-7.556, 3.237, 18.244], [-7.217, 7.416, 18.054], [-9.719, 1.107, 19.223], [-9.717, 5.356, 19.22], [-5.608, 1.185, 19.373], [-5.608, 5.29, 19.374], [-1.228, 1.059, 19.477], [-1.219, 5.376, 19.475], [-3.456, 3.222, 20.285], [-3.379, 7.387, 20.27], [-11.371, 3.229, 20.5], [-11.504, 7.405, 20.607], [-8.428, 3.233, 20.809], [-7.976, 7.407, 20.572], [-5.748, 3.247, 21.536], [-5.568, 7.427, 21.558], [-1.35, 3.224, 21.617], [-1.34, 7.395, 22.077], [-3.529, 1.168, 22.672], [-3.522, 5.266, 22.686], [-11.893, 1.265, 22.726], [-11.86, 5.19, 22.71], [-7.554, 1.147, 22.739], [-7.565, 5.362, 22.728]]}}], "notes_on_the_results": {"notes": ["in cells 1 and 2 the two interfaces together are rich in the semiconductor's anions, as the search could choose among a face's endings and add atoms; a real contact with fewer to draw on could have another barrier", "at electron barriers under 0.19 eV the Fermi level is inside r²SCAN's own conduction band, whose electrons may hold the barrier up", "in 1 of its 2 cells the two crystals have mixed, so the interface isn't abrupt: the barrier there is that of the mixed layer found, and not of the contact's own crystal and face, and the interface energy includes the heat of that reaction, as far as this thin cell and short search let it go", "the search could add or remove atoms at the chemical potentials given, as if from a reservoir, and the interface energy includes what that gained; had the two crystals been their only source, with pure elements left over or the alloy's proportions shifted, the same cells would give 0.64 J/m², or less if those elements reacted in turn", "along (001) this ordered alloy is a stack of pure planes, and the search tried only three of each face's four endings, so which parent compound's layer meets the contact, and a surplus of up to a plane, may come from that limit or from only a slight preference"]}, "run_times": ["structure search with the learned potential PET-MAD, 2 runs (159 to 162 atoms): 679 to 1,105 s each on 16 vCPUs (AMD EPYC).", "r²SCAN relaxation in our DFT code (159 atoms): 416 s on 16 vCPUs (AMD EPYC).", "r²SCAN single point in our DFT code (159 atoms): 251 s on 60 vCPUs (AMD EPYC).", "r²SCAN relaxation in our DFT code (162 atoms): 399 s on 60 vCPUs (AMD EPYC).", "r²SCAN single point in our DFT code (162 atoms): 115 s on 60 vCPUs (Intel Xeon)."]}